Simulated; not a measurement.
{"step": "CH3OH* → CH3* + OH*", "face": "C54-TiSi₂(111)", "about": "Part of a network of reactions for the thermal atomic layer deposition of TiSi2 on itself. The slab was cut from the crystal at rev-vdW-DF2's lattice (a = 4.805, b = 8.267, c = 8.541 Å), and is 6.9 Å thick, with its lowest 42% of atoms held and Si outermost. In rev-vdW-DF2 it had the lowest surface energy of 26 endings of 9 low-index faces that aren't polar, each in its smallest cell, at chemical potentials midway between those of the film's equilibria with its two neighbouring solids. In rev-vdW-DF2's tests of this slab with Cl, CO and an adatom, a finer k-mesh than the energies' moved an energy of adsorption by up to 0.01 eV (1.1%), a wider cell (where the site was the same) by 0.006 eV (0.5%), and more held layers by 0.04 eV (3.5%), where the percentages are of those energies' mean size. The film is taken to be this form of the crystal, though it may grow in another, or be amorphous.", "method": "Plane-wave PAW DFT in our DFT code. rev-vdW-DF2 made the structures and vibrations, from starts that learned potentials proposed, and r²SCAN+rVV10, optB88-vdW and RPBE are single points on those structures. optB88-vdW is close kin to rev-vdW-DF2, so their agreement shows little, and RPBE has no dispersion, so it binds large fragments too weakly. A star marks what is adsorbed. Each fragment is alone in its cell on a clean face, where a film that grows is crowded and rough. Energies are electronic, with no zero-point energy unless they say so. The slab is Ti24Si48, with its lowest 30 atoms held, in a cell of 1.36 nm² by 25 Å, with a dipole correction. Its k-mesh is 2×2 shifted for structures and 3×3 for energies, which are extrapolated from a Gaussian smearing of 0.2 eV. Each energy had a search for lower electronic states. rev-vdW-DF2's also tested for a magnet, and the other methods have spin only where it found one. Wavenumbers are with the slab held still, so by the reduced mass the stretch of a bond to one of its atoms is too low, by up to about half where that atom is much the lighter. Reactants and products are each at their lowest found, and apart, from runs that aren't among those timed here. Free molecules and solids were relaxed in rev-vdW-DF2 too, in cells and meshes of their own, and each method has one cutoff for them and the slab. Atoms count as bonded within 1.22 times the sum of their covalent radii plus 0.1 Å, and hollows of different stacking aren't told apart.", "search": "The learned potential PET-MAD began 18 scans and 40 guesses with the bonds half made, and refined the lowest, which it also tried at 24 other places. Another learned potential climbed from 32 copies of the lowest tops. DFT tried 4 of the lowest paths, and a lower one may exist. Moves between sites and conformers are taken to be faster than the step. One calculator jumped between all these structures, which is the likely cause of any warning on its trajectory's energy.", "known_errors": ["Against 15 barriers of small molecules on Ru, Rh, Ir and NiAl, derived from measurements (three are those of functionals that match molecular beams, one of them RPBE), the mean absolute error was 0.41 eV (46% of the mean size) in rev-vdW-DF2, 0.50 (55%) in r²SCAN+rVV10, 0.35 (39%) in optB88-vdW and 0.16 (18%) in RPBE. On average rev-vdW-DF2 put the 7 from the gas 0.56 eV (77%) too low, the 5 splittings on the surface 0.29 eV (31%) too low and the 3 recombinations 0.28 eV (22%) too high. In rev-vdW-DF2, 29 differences between them of over 0.2 eV (0.87 on average) were 58% off, and 86% had the right sign. So rev-vdW-DF2 missed our pass mark (0.2 eV and 25%, with differences under 50% off and 85% right in sign). RPBE met it. Trends between faces are barely tested. No measured case had a halogen, a precursor or a large ligand, or was on Mo or a silicide.", "A random 162 steps were searched again on PET-MAD alone, about three times as hard and from another seed. In rev-vdW-DF2 its top was over 0.1 eV lower (about 14% of a typical barrier) in 24, and that much higher in 11. Only 10 of the lower ones were converged saddles that lead to the products, and those were at most 0.5 eV lower.", "As a test of the program alone, VASP made r²SCAN+rVV10 single points on the same structures for 1099 steps of smaller fragments without spin. Its barriers differed from our DFT code's by a mean 0.004 eV (0.6% of their mean size), and by at most 0.03."], "outcome": "The top is a saddle that was converged on DFT's forces, with a negative curvature along its mode. DFT relaxations from its two sides gave the structures before and after it. Those could stop at 0.05 eV/Å, so either may be a shelf and no true minimum.", "top_above_the_reactants_eV": {"rev-vdW-DF2": 1.05, "r²SCAN+rVV10": 0.93, "optB88-vdW": 0.96, "RPBE": 1.03, "range": "0.12 eV, 12% of their mean size (0.12 eV without RPBE)"}, "top_above_the_free_molecule_eV": {"rev-vdW-DF2": 0.57, "r²SCAN+rVV10": 0.37, "optB88-vdW": 0.45, "RPBE": 1.12, "range": "0.75 eV, 120% of their mean size (0.20 eV without RPBE)", "signs": "agree"}, "reaction_energy_eV": {"rev-vdW-DF2": -1.26, "r²SCAN+rVV10": -1.37, "optB88-vdW": -1.22, "RPBE": -1.16, "range": "0.21 eV, 17% of their mean size (0.15 eV without RPBE)", "signs": "agree"}, "rates": {"about": "By transition-state theory, at kT/h over the highest in free energy of the top and the two sides, with no tunnelling, diffusion or count of equivalent paths. Where two fragments meet, a constant is per site, and is to be multiplied by both coverages. The adsorbate's atoms vibrate harmonically on a rigid slab, with imaginary modes and those under 50 cm⁻¹ raised to that, which understates the entropy of what is loosely bound.", "°C": [200, 300, 400], "forward": {"rev-vdW-DF2_zero_point_change_to_the_top_eV": -0.18, "rev-vdW-DF2_prefactor_over_the_top_at_300_°C_per_s": "3.1e+13", "log10_rate_constant_per_s": {"rev-vdW-DF2": [4.2, 5.9, 7.2], "r²SCAN+rVV10": [5.4, 7.0, 8.1], "optB88-vdW": [5.1, 6.7, 7.8], "RPBE": [4.3, 6.0, 7.3], "range": [1.2, 1.1, 0.9], "range_without_RPBE": [1.2, 1.1, 0.9]}}, "backward": {"rev-vdW-DF2_zero_point_change_to_the_top_eV": -0.08, "rev-vdW-DF2_prefactor_over_the_top_at_300_°C_per_s": "1.4e+14", "log10_rate_constant_per_s": {"rev-vdW-DF2": [-9.6, -5.4, -2.4], "r²SCAN+rVV10": [-9.6, -5.4, -2.4], "optB88-vdW": [-8.3, -4.3, -1.4], "RPBE": [-8.4, -4.4, -1.5], "range": [1.3, 1.1, 1.0], "range_without_RPBE": [1.3, 1.1, 1.0]}}, "from_the_gas": {"about": "Of an ideal gas that is trapped at every collision, and then either leaves or takes this step, on 15 sites a nm².", "collisions_per_site_and_s_at_10_Pa": [14000.0, 13000.0, 12000.0], "log10_chance_per_collision": {"rev-vdW-DF2": [-7.8, -6.7, -5.9], "r²SCAN+rVV10": [-5.6, -5.0, -4.4], "optB88-vdW": [-6.6, -5.7, -5.1], "RPBE": [-13.7, -11.6, -10.1], "range": [8.1, 6.6, 5.7], "range_without_RPBE": [2.2, 1.7, 1.5]}}}, "in_rev-vdW-DF2": {"apart": {"CH3OH*": "O to 1 Ti", "CH3*": "C to 1 Si", "OH*": "O to 1 Si and 1 Ti"}, "along_the_path": {"before": {"eV_against_the_top_on_the_structures_mesh": -1.23, "parting_C1–O5_Å": 1.45, "bonded": "O to 1 Ti"}, "top": {"eV_against_the_top_on_the_structures_mesh": 0.0, "parting_C1–O5_Å": 2.4, "bonded": "O to 1 Si and 1 Ti"}, "after": {"eV_against_the_top_on_the_structures_mesh": -2.39, "parting_C1–O5_Å": 3.15, "bonded": "C to 1 Si; O to 1 Si and 1 Ti"}}, "at_the_top": {"bonds_to_the_slab_Å": {"O5–Si(s)": [1.79], "O5–Ti(s)": [2.34]}, "own_bonds_Å": {"C1–H2": 1.09, "C1–H3": 1.09, "C1–H4": 1.09, "O5–H6": 0.98}, "bader_charge_e": -0.73, "bader_charges_e": {"C1": -0.06, "H2": 0.04, "H3": 0.04, "H4": 0.04, "O5": -1.32, "H6": 0.55}, "work_function_eV": {"clean": 4.68, "with_it": 4.48}, "d_band_centre_of_the_bonded_atoms_when_clean_eV": 1.13, "moment_of_the_cell_μB": 0.88, "largest_move_of_a_slab_atom_Å": 0.12, "wavenumbers_cm-1": "107i 50 82 94 163 221 358 394 455 553 743 795 1354 1359 3023 3202 3209 3526", "structure_Å": "C1 0.00 0.00 2.62; H2 1.01 0.05 3.02; H3 -0.26 -0.82 1.96; H4 -0.79 0.61 3.06; O5 0.68 1.53 0.90; H6 1.21 2.22 1.35; Ti(s) -0.47 2.42 -0.94; Si(s) 1.48 0.86 -0.55"}}, "notes": ["The top's structure and vibrations were found without spin. Its single point has spin, which lowers it by 0.20 eV in rev-vdW-DF2.", "No barrier was sought between the gas and its adsorbed state."], "doubts": ["Some of these results are doubtful; see the notes after them."], "notes_on_the_results": {"doubts": ["The top has a force of 0.53 eV/Å in the run that gave its energy."]}, "run_times": ["a search for a fragment's poses with the learned potential PET-MAD (78 atoms): 182 s on 16 vCPUs (AMD EPYC).", "a search for a step's saddles with the learned potential PET-MAD (78 atoms): 1,151 s on 16 vCPUs (AMD EPYC).", "rev-vdW-DF2 search for a saddle and its ends in our DFT code, with the learned potential PET-MAD choosing the steps, 3 runs (78 atoms): 548 to 4,082 s each on 16 vCPUs (AMD EPYC).", "rev-vdW-DF2 relaxation of a slab in our DFT code (72 atoms): 25 s on 16 vCPUs (AMD EPYC).", "rev-vdW-DF2 single point on a slab in our DFT code, with a search for lower electronic states, 3 runs (72 to 78 atoms): 14 to 903 s each on 16 vCPUs (AMD EPYC, Intel Xeon).", "r²SCAN+rVV10 single point on a slab in our DFT code, with a search for lower electronic states, 2 runs (72 to 78 atoms): 85 to 353 s each on 16 vCPUs (AMD EPYC).", "optB88-vdW single point on a slab in our DFT code, with a search for lower electronic states, 2 runs (72 to 78 atoms): 27 to 167 s each on 16 vCPUs (AMD EPYC).", "RPBE single point on a slab in our DFT code, with a search for lower electronic states, 2 runs (72 to 78 atoms): 19 to 178 s each on 16 vCPUs (AMD EPYC).", "searches for saddles and their ends with a learned potential, and not DFT (78 atoms): 87 s on one shared H100.", "rev-vdW-DF2 force constants of an adsorbate by finite differences in our DFT code (78 atoms): 697 s on 16 vCPUs (Intel Xeon)."]}